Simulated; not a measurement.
{"material": "NbIr₃ on GaN(0001)", "family": "contacts to nitride semiconductors", "design": {"semiconductor": "GaN", "face": "(0001)", "contact": "NbIr3"}, "name": "NbIr₃ on GaN(0001)", "semiconductor": "GaN", "semiconductor_face": "(0001)", "contact": "NbIr3", "contact_structure": "relaxed from COD 1538111", "contact_space_group": "Pm-3m", "spin": "none, so any magnetic order is left out", "terminating_element": null, "segregated_element": null, "method": "Periodic cells of alternating semiconductor and contact, each with two interfaces and its own orientation of the contact, which takes the strain. The learned potential PET-MAD chose each cell's endings and arrangement. Our DFT code then relaxed all but the semiconductor's middle in r²SCAN (PAW, 480 eV). A barrier joins r²SCAN's Fermi level to the bulk's HSE06 band edges through the electrostatic potential in that middle, with spin–orbit coupling in the valence edge. It is the named face's, and the interface energy is the mean of that face's and the opposite one's. The interface energy is against the bulk semiconductor and the strained contact, whose strain energy is the learned potential's, at the chemical potentials given, which are in the middle of any range that is left free, and against the pure element for any added atoms. That with no reservoir has each cell at the potentials that favour it least, of those that the two crystals allow. A relaxation has settled once its forces are under 0.12 eV/Å and the next step promises under 0.03 eV, or once they are under 0.35 eV/Å and two steps have gained under 0.03 eV.", "check_against_measurements": {"summary": "This method failed its comparison with measurements on such contacts. Against published electron barriers of 13 contacts on GaN and AlN, it was 1.16 eV off (root mean square), though studies of n-type and p-type layers differ by more than that among themselves. Within one study, the difference between two contacts was 1.00 eV off, which is worse than the 0.42 eV of predicting none. AlGaN₂, BN, most compounds and interface energies are unchecked. That comparison came before the search was made to favour stoichiometric faces, and a rerun of most of its cases was still worse than predicting none. The calculated gaps of GaN and AlN are 3.15 and 5.61 eV, against a measured 3.43 (Liu et al., MRS Proceedings) and 6.02 (Physical Review B 82, 075208, 2010). So these values are this method's, and aren't known to be a real contact's.", "properties": {}}, "notes": ["with one cell, the barrier is that of the arrangement found, and another search could give a different one", "on this polar face the barrier is rough, as the potential's slope in the semiconductor's middle is followed in a straight line to the face", "every interface is clean and at 0 K; the search lets the outer 3 to 4 Å of each crystal mix, which for a reactive metal can take up most or all of the contact, as that may be only 11 Å thick", "the search is short and can miss the lowest arrangement, and the barriers have no image lowering or band bending", "the k-mesh is shifted to leave out the zone's centre, so states at a band's very edge aren't sampled; a negative barrier means that the Fermi level lies in the band, and its size is rough", "VASP supplied the band edges' small steps from the k-mesh to the true extrema, and the spin–orbit shift", "in choosing the cells, any more or less N than a stoichiometric face has was priced at whichever end of the semiconductor's range of chemical potentials favours it least", "the search could add or remove outer atoms, so the element that meets the contact needn't be the one that usually ends this face"], "electron_barrier_eV": 1.57, "hole_barrier_eV": 1.58, "hse06_band_gap_eV": 3.15, "interface_energy_J_per_m2": 1.68, "interface_energy_with_no_reservoir_J_per_m2": 2.08, "values_are": "means over the cells", "cells_without_a_result": 0, "barrier_standard_error_eV": 0.27, "barrier_standard_error_is": "from the 0.27 eV by which such a contact's cells usually scatter", "chemical_potentials_against_the_elements_eV": {"Ga": -0.65, "N": -0.65, "Nb": -1.35, "Ir": -0.45}, "cells": [{"contact_face": "(111)", "contact_strains_percent": [0.1, 0.1], "area_angstrom2": 26.4, "formula": "Ga29Ir18N27Nb6", "electron_barrier_eV": 1.57, "hole_barrier_eV": 1.58, "interface_energy_J_per_m2": 1.68, "rough_electron_barrier_at_the_opposite_face_eV": 2.17, "k_mesh": [6, 6, 1], "largest_force_eV_per_angstrom": 0.101, "relaxation_settled": true, "thickest_mixed_layer_angstrom": 0.0, "contact_atoms": 24, "contact_atoms_over_3.6_angstrom_from_the_semiconductors": 17, "structure_from_the_learned_potential": {"lattice_angstrom": [[0.0, 5.523, 0.0], [-4.783, -2.761, 0.0], [1.583, 2.761, 38.81]], "species": ["Nb", "Ir", "Ir", "Ir", "Ir", "Ir", "Ir", "Nb", "Ga", "Ga", "N", "N", "N", "Ga", "Ga", "Ga", "N", "N", "N", "Ga", "Ga", "Ga", "N", "N", "N", "Ga", "Ga", "Ga", "N", "N", "N", "Ga", "Ga", "Ga", "N", "N", "N", "Ga", "Ga", "Ga", "N", "N", "N", "Ga", "Ga", "Ga", "N", "N", "N", "Ga", "Ga", "Ga", "N", "N", "N", "Ga", "Ga", "Ga", "N", "N", "Ga", "Ga", "Ga", "N", "Nb", "Ir", "Ir", "Ir", "Ir", "Ir", "Ir", "Nb", "Nb", "Ir", "Ir", "Ir", "Nb", "Ir", "Ir", "Ir"], "cartesian_positions_angstrom": [[-0.0, 0.003, -16.672], [-2.384, 1.396, -16.663], [-0.02, 2.76, -16.662], [-2.382, 4.126, -16.662], [-1.607, -0.0, -14.436], [-3.978, -1.37, -14.436], [-3.978, 1.371, -14.434], [-1.59, 2.759, -14.411], [-0.003, -0.0, -12.544], [-3.19, -0.006, -12.512], [-1.59, 2.762, -10.724], [-4.778, -2.761, -10.658], [-3.185, 0.0, -10.637], [-0.055, 1.869, -10.052], [-3.129, 1.879, -10.054], [-1.584, 4.537, -10.052], [-3.188, 1.84, -8.096], [-4.779, -0.922, -8.094], [-1.59, -0.917, -8.095], [-1.592, 2.763, -7.46], [-3.186, 0.001, -7.465], [-4.779, 2.762, -7.461], [-3.187, -0.0, -5.509], [0.002, 0.0, -5.507], [-1.593, 2.762, -5.505], [0.002, 1.841, -4.87], [-1.592, -0.919, -4.87], [-3.187, 1.84, -4.869], [0.0, 1.841, -2.917], [-1.594, -0.92, -2.917], [-3.188, 1.841, -2.917], [-3.188, 0.0, -2.277], [0.0, 0.0, -2.277], [-1.594, 2.761, -2.277], [-3.188, 0.0, -0.32], [0.0, 0.0, -0.32], [-1.594, 2.761, -0.32], [0.0, 1.841, 0.32], [-1.594, -0.92, 0.32], [-3.188, 1.841, 0.32], [0.0, 1.841, 2.277], [-1.594, -0.92, 2.277], [-3.188, 1.841, 2.277], [-3.188, 0.0, 2.917], [0.0, 0.0, 2.917], [-1.594, 2.761, 2.917], [-3.189, -0.001, 4.878], [-0.002, -0.0, 4.874], [-1.596, 2.76, 4.866], [-0.008, 1.842, 5.508], [-1.593, -0.927, 5.508], [-3.186, 1.845, 5.507], [-4.8, -0.919, 7.463], [-1.593, -0.935, 7.463], [-3.183, 1.85, 7.462], [-1.598, 2.76, 8.136], [-3.192, -0.001, 8.063], [-0.003, -0.0, 8.091], [-3.194, -0.002, 9.981], [-0.004, -0.002, 10.032], [-1.616, -0.87, 10.732], [-4.732, -0.932, 10.736], [-3.228, 1.796, 10.736], [-1.599, 2.758, 10.162], [-1.602, 2.758, 13.16], [-1.609, -0.03, 13.163], [-4.014, -1.372, 13.163], [-3.975, 1.386, 13.163], [-0.816, 4.131, 15.373], [-0.808, 1.385, 15.373], [-3.19, 2.751, 15.373], [-3.2, -0.003, 15.305], [-0.01, 5.521, 17.656], [-2.394, 1.373, 17.631], [-0.012, 2.765, 17.632], [-2.408, 4.134, 17.632], [-1.605, 2.759, 19.845], [-3.997, -1.384, 19.877], [-1.605, -0.004, 19.878], [-3.996, 1.378, 19.878]]}, "structure_relaxed_in_r2scan": {"lattice_angstrom": [[0.0, 5.523, 0.0], [-4.783, -2.761, 0.0], [1.589, 2.756, 38.789]], "species": ["Nb", "Ir", "Ir", "Ir", "Ir", "Ir", "Ir", "Nb", "Ga", "Ga", "N", "N", "N", "Ga", "Ga", "Ga", "N", "N", "N", "Ga", "Ga", "Ga", "N", "N", "N", "Ga", "Ga", "Ga", "N", "N", "N", "Ga", "Ga", "Ga", "N", "N", "N", "Ga", "Ga", "Ga", "N", "N", "N", "Ga", "Ga", "Ga", "N", "N", "N", "Ga", "Ga", "Ga", "N", "N", "N", "Ga", "Ga", "Ga", "N", "N", "Ga", "Ga", "Ga", "N", "Nb", "Ir", "Ir", "Ir", "Ir", "Ir", "Ir", "Nb", "Nb", "Ir", "Ir", "Ir", "Nb", "Ir", "Ir", "Ir"], "cartesian_positions_angstrom": [[0.005, 0.002, -16.613], [-2.373, 1.402, -16.668], [-0.018, 2.766, -16.666], [-2.375, 4.12, -16.666], [-1.609, -0.004, -14.456], [-3.971, -1.364, -14.455], [-3.97, 1.368, -14.454], [-1.589, 2.76, -14.429], [-0.002, 0.0, -12.548], [-3.191, -0.002, -12.501], [-1.594, 2.76, -10.721], [-4.783, -2.763, -10.673], [-3.189, -0.002, -10.64], [-0.061, 1.868, -10.052], [-3.133, 1.878, -10.052], [-1.588, 4.534, -10.052], [-3.191, 1.84, -8.093], [-4.781, -0.925, -8.093], [-1.592, -0.918, -8.093], [-1.594, 2.761, -7.46], [-3.188, -0.001, -7.466], [-4.782, 2.76, -7.46], [-3.188, -0.0, -5.507], [0.0, -0.0, -5.504], [-1.594, 2.761, -5.504], [0.001, 1.841, -4.873], [-1.594, -0.92, -4.873], [-3.188, 1.84, -4.873], [0.0, 1.841, -2.917], [-1.594, -0.92, -2.917], [-3.188, 1.841, -2.917], [-3.188, 0.0, -2.277], [0.0, 0.0, -2.277], [-1.594, 2.761, -2.277], [-3.188, 0.0, -0.32], [0.0, 0.0, -0.32], [-1.594, 2.761, -0.32], [0.0, 1.841, 0.32], [-1.594, -0.92, 0.32], [-3.188, 1.841, 0.32], [0.0, 1.841, 2.277], [-1.594, -0.92, 2.277], [-3.188, 1.841, 2.277], [-3.188, 0.0, 2.917], [0.0, 0.0, 2.917], [-1.594, 2.761, 2.917], [-3.191, -0.0, 4.88], [-0.003, -0.0, 4.876], [-1.597, 2.761, 4.865], [-0.01, 1.842, 5.507], [-1.595, -0.929, 5.507], [-3.186, 1.846, 5.507], [-4.804, -0.917, 7.464], [-1.596, -0.938, 7.464], [-3.182, 1.851, 7.464], [-1.6, 2.76, 8.143], [-3.195, -0.001, 8.067], [-0.006, -0.001, 8.084], [-3.199, -0.001, 9.983], [-0.011, -0.001, 10.02], [-1.621, -0.862, 10.732], [-4.736, -0.938, 10.731], [-3.244, 1.798, 10.735], [-1.605, 2.76, 10.176], [-1.594, 2.755, 13.149], [-1.585, -0.032, 13.164], [-4.008, -1.376, 13.16], [-3.965, 1.4, 13.165], [-0.801, 4.131, 15.386], [-0.798, 1.387, 15.385], [-3.177, 2.76, 15.387], [-3.186, -0.004, 15.248], [0.001, 5.518, 17.661], [-2.389, 1.375, 17.616], [0.008, 2.761, 17.62], [-2.4, 4.142, 17.621], [-1.592, 2.76, 19.818], [-3.985, -1.377, 19.872], [-1.598, -0.006, 19.869], [-3.979, 1.374, 19.87]]}}], "notes_on_the_results": {"notes": ["the search could add or remove atoms at the chemical potentials given, as if from a reservoir, and the interface energy includes what that gained; had the two crystals been their only source, with pure elements left over, the same cells would give 2.08 J/m², or less if those elements reacted in turn"]}, "run_times": ["structure search with the learned potential PET-MAD, 2 runs (80 to 138 atoms): 350 to 593 s each on 16 vCPUs (AMD EPYC).", "r²SCAN relaxation in our DFT code (80 atoms): 178 s on 16 vCPUs (AMD EPYC).", "r²SCAN single point in our DFT code (80 atoms): 191 s on 16 vCPUs (AMD EPYC)."]}